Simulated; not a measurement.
{"formula": "LaYCu2Si2", "space_group": "P-3m1", "property": "surface energy and work function", "of": {"face": "(1 0 -1 2)", "termination": "Si, with Cu at 0.19 Å beneath it as cut"}, "method": {"name": "r²SCAN on a slab", "program": "dft", "known_error": "In our r²SCAN tests, work functions were 0.2 eV too low on average and up to 0.7 (37 faces of 16 crystals), and five elements' mean surface energies within 21% of measurement; compounds' are untested."}, "notes": ["The surface stress is rough: in our test on one face of a metal, it went from 0.8 to 1.9 N/m with the mesh and the thickness.", "The slab is bare and stoichiometric. A learned potential (PET-OMat) chose its cut and starting positions, from which r²SCAN relaxed it. A reconstruction may have been missed, and no other thickness was tried."], "caution": "Some of these results are doubtful; see the notes after them.", "structure": {"cell": {"a": 4.162, "c": 7.991}, "sites": [["La", "1a", 0, 0, 0], ["Y", "1b", 0, 0, 0.5], ["Cu", "2d", "1/3", "2/3", 0.2705], ["Si", "2d", "1/3", "2/3", 0.7354]], "relaxed_in": "r²SCAN", "starting_structure": "a calculated one from the Open Quantum Materials Database", "slab": {"atoms": 30, "thickness_A": 13.4, "surface_cell": {"a": 4.16, "b": 10.76, "gamma": 90.0}}}, "values": {"surface_energy_J_per_m2": 1.25, "work_function_eV": 3.29, "tensile_surface_stress_averaged_over_directions_N_per_m": 1.3, "outer_atoms_move_out_from_slab_middle_A": {"Si": -0.2}}, "ground_state": {"method": "r²SCAN", "program": "dft", "energy_above_hull_meV_per_atom": 0, "magnetic_order": "none"}, "notes_on_the_results": {"notes": ["Those differ slightly, which adds to the error of any difference between the runs, and can by itself fail a check.", "Relaxing forms new Cu–Si bonds of 2.57 Å in place of severed ones.", "The cut breaks 8.9 La–Cu (3.23 Å), 8.9 Y–Si (3.05 Å), 4.5 Cu–Si (2.40 Å), 4.5 La–Si (3.20 Å) and 4.5 Y–Cu (3.02 Å) bonds per nm², for the two new faces together."]}, "run_times": {"this_property": ["The learned potential PET-OMat, first guess at the structure, which DFT may not use (6 atoms): 7 s on 4 vCPUs (Intel Xeon).", "The learned potential PET-OMat, screening and relaxations of candidate slabs, 4 runs (at most 112 atoms): from 40 s (1 face) to 5.1 min (13 faces) on 16 vCPUs (AMD EPYC), summing to 7.8 min.", "r²SCAN relaxation in a fixed cell, 4 runs (cell with vacuum): from 17 s (12 atoms, 81 k-points, 5 steps) to 94 s (30 atoms, 36 k-points, 6 steps) on 16 vCPUs (Intel Xeon), summing to 3.6 min.", "r²SCAN single point, 3 runs: from 35 s (24 atoms, 91 k-points, cell with vacuum) to 83 s (30 atoms, 78 k-points, cell with vacuum) on 16 vCPUs (Intel Xeon), summing to 3.0 min.", "r²SCAN single point, 4 runs: from 20 s (6 atoms, 1,521 k-points) to 1.9 min (6 atoms, 1,950 k-points) on 4 vCPUs (Intel Xeon), summing to 4.1 min.", "r²SCAN single point (24 atoms, 104 k-points, cell with vacuum): 88 s on 16 vCPUs (Intel Xeon).", "Together these used 4.5 vCPU-hours.", "These runs were for 4 cuts of its faces together."]}}